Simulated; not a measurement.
{"formula": "RaSrBiFeO6", "space_group": "F-43m", "property": "magnetic ground state among collinear orders", "method": {"name": "r²SCAN+U (U = 2.5 eV on Fe)", "program": "dft", "known_error": "On oxides and halides with a U in our tests, it told rightly whether a magnet has a net moment or is an antiferromagnet in 158 of 184, missed measured ordered moments by 0.3 μB on average, and gave an order to 10 of 11 that really have none."}, "notes": ["The moments are spins alone, and a site's is that within a sphere whose radius is about 0.4 of its atom's shortest bond.", "The values with spin–orbit coupling rest on a further run, with no atom moved and the spins started along c. All the others leave it out.", "Nearly all the compounds of Ra from which the hull is built are copies of like elements' compounds, so a missing competing phase is likelier than usual.", "In our tests on oxides, the gap in r²SCAN with a U missed measured ones by 0.5 eV on average, and was about as often too wide as too narrow."], "caution": "Some of these results are doubtful; see the notes after them.", "values": {"magnetic_order": "antiferromagnetic", "kind_of_order_is_decided_in_this_method": true, "net_moment_μB_per_formula_unit": 0.0, "site_moments_μB": {"Fe": [3.93, -3.93], "O": [0.06, -0.06, 0.0]}, "with_spin_orbit": {"sizes_of_spin_moments_μB": {"Fe": 3.92}}, "without_it_on_the_same_k_points": {"sizes_of_spin_moments_μB": {"Fe": 3.93}}, "list_of_orders": [{"order": "the ground state's order (spins opposed in 2/3 of the Fe–Fe pairs at 5.84 Å)", "energy_meV_per_magnetic_atom": -122}, {"order": "spins opposed in half of the Fe–Fe pairs at 5.84 Å", "energy_meV_per_magnetic_atom": -81}, {"order": "parallel spins", "energy_meV_per_magnetic_atom": 0}, {"order": "no moments", "energy_meV_per_magnetic_atom": 3334}]}, "structure": {"cell": {"a": 8.248}, "sites": [["Ra", "4a", 0, 0, 0], ["Sr", "4b", 0.5, 0.5, 0.5], ["Bi", "4c", 0.25, 0.25, 0.25], ["Fe", "4d", 0.75, 0.75, 0.75], ["O", "24g", 0.5054, 0.25, 0.25]], "relaxed_in": "r²SCAN+U (U = 2.5 eV on Fe)", "starting_structure": "a guess, made by putting other elements into another crystal's structure, with its cell estimated from like compounds, by learned potentials and a fit to DFT's volumes"}, "ground_state": {"method": "r²SCAN+U", "program": "dft", "energy_above_hull_meV_per_atom": 29}, "notes_on_the_results": {"notes": ["By their coarse meshes of k-points, the list's energies can be several meV off.", "Spins are opposed in 2/3 of the Fe–Fe pairs at 5.83 Å and in none at 8.25 Å. The spins form alternating (100) layers, 4.1 Å apart.", "This is the lowest state found from four collinear starts. The list's distances and energies, per Fe, are from rougher runs with fewer k-points, on the structure relaxed from parallel spins. With the two compared states relaxed and with the full k-points, this state lies 127 meV per Fe below parallel spins. In the list, the state at +3334 is a metal.", "In its magnetic order, a distortion strains the crystal by up to 0.2%, which is averaged out in the structure that is given.", "The electrons with a U may settle in several states, and this is the lowest that a search found in this cell."]}}